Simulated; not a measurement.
{"formula": "Sr4Ga2Si5", "space_group": "P2/m", "property": "orbital make-up of the electronic states", "method": {"name": "r²SCAN, with Löwdin's projections of the states", "program": "our DFT code", "known_error": "In our tests on 61 crystals, our DFT code and VASP agreed within 0.05 eV on a centre and 1 point on a share nine times in ten, but another choice of orbitals often changes a share by 10 to 60% of itself, and typically moves a centre by 0.1 eV, or by 0.3 for an early metal's d and 0.7 for a metal's p."}, "notes": ["Our DFT code projects the states on free atoms' orbitals, made orthogonal by Löwdin's method, and our own script averages over energy, so counts and shares are approximate.", "A shell's centre is the mean energy of the middle 80% of its filled states, over all its element's atoms, and its marks are the means around their 10% and 90% points. Its count includes its share of the bonds, so a formally empty shell has one too.", "Energies are from the Fermi level, and states are counted down to −17 eV. A shell may have gaps between its marks, so its centre is a mean and needn't be a level. Weight in a distant band can pull a mark far out, and the centre too.", "Densities of states are of both spins, and are converged to about 5%, except beside narrow peaks and in dips. Those at the Fermi level are averaged over about 0.1 eV, so beside a steep edge they take in its tail.", "The rest of the states lies in shells that aren't named, such as most elements' outer s, or in no orbital, as between the atoms. Most metals' empty p shells aren't projected on, so their neighbours' counts and shares take in part of that weight.", "The empty d shell of Sr is projected on for the shares, and not for the counts.", "The d shell of Sr is wide enough to take in part of the neighbours' states, so its weight at the Fermi level can be too high."], "values": {"filled_shells": {"Ga 4s": {"electrons_per_atom": 1.1, "centre_eV": -7.14, "lower_mark_eV": -9.7, "upper_mark_eV": -3.4}, "Ga 4p": {"electrons_per_atom": 2.6, "centre_eV": -2.9, "lower_mark_eV": -7.8, "upper_mark_eV": -0.7}, "Si 3p": {"electrons_per_atom": 3.3, "centre_eV": -2.38, "lower_mark_eV": -6.1, "upper_mark_eV": -0.7}}, "states_at_the_fermi_level_per_eV_per_atom": 0.32, "mean_states_per_eV_per_atom_in_ranges_from_the_fermi_level": {"−1.5 to 0 eV": 0.49, "−0.3 to 0 eV": 0.38, "0 to 0.3 eV": 0.26, "0 to 1.5 eV": 0.36}, "shares_at_the_fermi_level_percent": {"Si 3p": 41, "Sr 4d": 35, "Ga 4p": 13, "Ga 4s": 1, "the rest": 10}, "states_at_the_fermi_level_per_eV_per_atom_of_its_element": {"Sr 4d": 0.31, "Ga 4s": 0.015, "Ga 4p": 0.24, "Si 3p": 0.29}}, "structure": {"cell": {"a": 7.226, "b": 4.707, "c": 8.081, "beta": 94}, "sites": [["Sr", "2m", 0.2257, 0, 0.352], ["Sr", "2m", 0.2656, 0, 0.8675], ["Ga", "2n", 0.4196, 0.5, 0.6254], ["Si", "1b", 0, 0.5, 0], ["Si", "2n", 0.0851, 0.5, 0.6338], ["Si", "2n", 0.3986, 0.5, 0.1098]], "relaxed_in": "r²SCAN", "starting_structure": "a calculated one from the Alexandria database"}, "ground_state": {"method": "r²SCAN", "program": "our DFT code", "energy_above_hull_meV_per_atom": 114, "magnetic_order": "none"}, "notes_on_the_results": {"notes": ["Within 1.5 eV of the Fermi level the density of states, per eV and atom and averaged over about 0.1 eV, is highest (0.67) at −1.20 eV. Within 1.5 eV of the Fermi level it is lowest (0.22) at +0.30 eV."]}, "run_times": {"this_property": ["Our DFT code, r²SCAN single point with density of states, 2 runs (11 atoms, 200 k-points, 1,008-point k-mesh for the density of states): 23 to 30 s each on 16 vCPUs (AMD EPYC).", "Of these, the runs added for the analysis of the shells (methods run: r²SCAN) used 6.1 vCPU-minutes.", "Of these, the runs added for the analysis of the Fermi level (methods run: r²SCAN) used 8.0 vCPU-minutes.", "A calculation may also rest on runs that weren't added for it."]}}